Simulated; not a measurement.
{"formula": "Tl5TaS4Cl2", "space_group": "Amm2", "property": "spin–orbit splittings at the band edges", "method": {"name": "r²SCAN with spin–orbit coupling", "program": "dft", "known_error": "In our tests on 11 semiconductors with no atom heavier than tellurium, r²SCAN's split-off energies were typically 5% under the measured ones (in Carrier and Wei, arXiv:cond-mat/0403409), while its gaps are usually too narrow, and its spin splittings have had only one test against measurement (Sakano et al., arXiv:1205.3005)."}, "notes": ["The bands, and so the gap, were made self-consistent with spin–orbit coupling, with no atom moved.", "Coordinates of k are in the reciprocal axes of the conventional cell.", "The remaining notes are on the crystal's structure and ground state.", "The gap in r²SCAN+rVV10 is typically 20 to 30% too narrow, by our tests.", "With spin–orbit coupling a gap in r²SCAN+rVV10 is usually too narrow, so it needn't be nearer the real one than the gap without."], "structure": {"cell": {"a": 9.634, "b": 9.829, "c": 7.782}, "sites": [["Tl", "2a", 0, 0, 0], ["Tl", "8f", 0.2582, 0.1895, 0.4969], ["Ta", "2b", 0.5, 0, 0.9562], ["S", "4c", 0.3043, 0, 0.1196], ["S", "4e", 0.5, 0.19, 0.7894], ["Cl", "4d", 0, 0.2482, 0.7546]], "relaxed_in": "r²SCAN+rVV10", "starting_structure": "a calculated one from the Alexandria database"}, "values": {"r²SCAN_gap_without_the_coupling_eV": 2.04, "r²SCAN_gap_with_the_coupling_eV": 1.72, "valence_top_at": "zone-boundary point k = (0.5, 1, 0)", "conduction_bottom_at": "near k = (0, 0.29, 0)", "valence_spin_splitting_meV": 0, "valence_spin_splitting_coefficient_α_eV_Å": "under 0.05", "conduction_spin_splitting_meV": 480, "conduction_spin_splitting_coefficient_α_eV_Å": 1.5}, "ground_state": {"method": "r²SCAN+rVV10", "program": "dft", "energy_above_hull_meV_per_atom": 49, "magnetic_order": "none"}, "notes_on_the_results": {"notes": ["Without the coupling, neither edge is a threefold level that lies clear of the other bands, so no split-off energy is given.", "Spins at the valence edge: the band's two branches lie within 1 meV of each other. Near the zone-boundary point k = (0.5, 1, 0) they have no splitting that is linear in k, or one with a coefficient under 0.05 eV Å. The fit gives about 0.038, which is too small to be resolved here.", "Spins at the conduction edge: the band's two branches lie 478 meV apart. The edge lies 0.186 Å⁻¹ from Γ, where time reversal makes them meet, and 119 meV lower than the band there. Near Γ they part by 2αk, with a linear coefficient α of 1.50 eV Å along [0 1 0], 0.17 along [1 0 0], and next to nothing at right angles to both. The spins keep mostly to one axis, along [1 0 0]. Their component along it makes up 100% of their squared length, with each direction of k weighted by its splitting squared. Rashba's pattern makes up 45% of the spins' squared length, with the same weights."]}, "run_times": {"this_property": ["r²SCAN single point, 2 runs (12 atoms): 16 s (32 k-points) and 30 s (108 k-points) on 4 vCPUs (Intel Xeon).", "r²SCAN single point with band energies (12 atoms, 32 k-points, bands at 56 k-points): 6 s on 16 vCPUs (AMD EPYC).", "r²SCAN single point with band energies (12 atoms, 32 k-points, bands at 19 k-points): 28 s on 4 vCPUs (Intel Xeon).", "r²SCAN+SOC single point with band energies (12 atoms, 32 k-points, with a search for the band edges over many further k-points): 75 s on 16 vCPUs (Intel Xeon).", "Together these used 27 vCPU-minutes."]}}